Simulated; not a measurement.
{"formula": "Ba2Ni2Sn2N", "space_group": "C2/m", "property": "plasma frequency and Fermi velocity", "method": {"name": "r²SCAN", "program": "The DFT code and BoltzTraP2 26.3.1", "known_error": "In our tests on 28 metals, its plasma frequencies missed the measured ones by 13% in the median and were mostly too high, most of all in the magnets Fe and FeSn, at 1.7 and 2.6 times the measured."}, "notes": ["BoltzTraP2 interpolated the bands from 947 irreducible k-points. The sums over the Fermi surface are at 300 K, without spin–orbit coupling. The plasma frequency is Drude's, unscreened. All electrons are taken to have one mean free path λ, which isn't calculated. Correlations that make electrons heavier are left out."], "values": {"plasma_frequency_eV": 3.07, "rms_fermi_velocity_1e5_m_per_s": 4.53, "resistivity_times_mean_free_path_1e-16_ohm_m2": 24.6, "lowest_plasma_frequency_eV": 1.78, "highest_plasma_frequency_eV": 3.74, "resistivity_times_mean_free_path_along_best_axis_1e-16_ohm_m2": 17.5, "resistivity_times_mean_free_path_along_worst_axis_1e-16_ohm_m2": 63.3}, "structure": {"cell": {"a": 12.719, "b": 4.253, "c": 7.756, "beta": 125.27}, "sites": [["Ba", "4i", 0.4427, 0, 0.189], ["Ni", "4i", 0.1556, 0, 0.2275], ["Sn", "4i", 0.207, 0, 0.6044], ["N", "2a", 0, 0, 0]], "relaxed_in": "r²SCAN", "starting_structure": "a calculated one from the Alexandria database"}, "ground_state": {"method": "r²SCAN", "program": "dft", "energy_above_hull_meV_per_atom": 0, "magnetic_order": "none"}, "notes_on_the_results": {"notes": ["The plasma frequency is 3.74 eV along b, 3.34 at 19° from [101] and 1.78 at 13° from [10−1], with a root mean square of 3.07. On their own k-mesh, these sums have 0.43 states per eV and atom at the Fermi level.", "The resistivity times λ is 17.5 × 10⁻¹⁶ Ω m² along b, 20.4 at 20° from [101] and 63.3 at 12° from [10−1], with a harmonic mean of 24.6."]}, "run_times": {"this_property": ["r²SCAN single point with band energies, 5 runs (7 atoms, 288 k-points): from 11 s (bands at 352 k-points) to 21 s (bands at 947 k-points) on 16 vCPUs (AMD EPYC), summing to 75 s.", "BoltzTraP2, band interpolation and Boltzmann transport, 3 runs (7 atoms): from 2 s (4 bands, 128 irreducible k-points) to 5 s (5 bands, 947 irreducible k-points) on 4 vCPUs (Intel Xeon), summing to 10 s.", "Together these used 21 vCPU-minutes."]}}